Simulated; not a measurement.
{"formula": "Sr3ZnAl", "space_group": "Cmcm", "property": "electric field gradients and quadrupole couplings", "method": {"name": "r²SCAN+rVV10", "program": "dft", "known_error": "In our tests on 74 crystals, 83 quadrupole couplings of various elements lay typically 10% from the measured ones, and within 25% four times in five, though small ones can be far off."}, "notes": ["The gradients are for atoms at rest. Vzz is the tensor's principal value of largest size. A coupling is the size of eQVzz/h, for the isotope's tabulated quadrupole moment Q (Stone, IAEA, INDC(NDS)-0833, 2021). A site's number counts its element's sites in the structure's order."], "caution": "Some of these results are doubtful; see the notes after them.", "values": {"sites": {"Sr1": {"Vzz_1e21_V_per_m2": -2.22, "asymmetry": 0.19, "isotope": "87Sr", "quadrupole_coupling_size_MHz": 16.3, "highest_NQR_line_MHz": 2.72}, "Sr2": {"Vzz_1e21_V_per_m2": 1.71, "asymmetry": 0.03, "isotope": "87Sr", "quadrupole_coupling_size_MHz": 12.6, "highest_NQR_line_MHz": 2.1}, "Sr3": {"Vzz_1e21_V_per_m2": 1.79, "asymmetry": 0.94, "isotope": "87Sr", "quadrupole_coupling_size_MHz": 13.2, "highest_NQR_line_MHz": 2.04}, "Zn": {"Vzz_1e21_V_per_m2": -0.3, "asymmetry": 0.11, "isotope": "67Zn", "quadrupole_coupling_size_MHz": 0.88, "highest_NQR_line_MHz": 0.263}, "Al": {"Vzz_1e21_V_per_m2": 0.41, "asymmetry": 0.27, "Vzz_axis": "along b", "isotope": "27Al", "quadrupole_coupling_size_MHz": 1.46, "highest_NQR_line_MHz": 0.432}}}, "structure": {"cell": {"a": 5.612, "b": 21.974, "c": 5.61}, "sites": [["Sr", "4c", 0, 0.077, 0.25], ["Sr", "4c", 0, 0.2494, 0.25], ["Sr", "4c", 0, 0.4215, 0.25], ["Zn", "4c", 0, 0.6624, 0.25], ["Al", "4c", 0, 0.8389, 0.25]], "relaxed_in": "r²SCAN+rVV10", "starting_structure": "a guess, made by putting other elements into a known structure and scaling its cell"}, "ground_state": {"method": "r²SCAN+rVV10", "program": "dft", "energy_above_hull_meV_per_atom": 46, "magnetic_order": "none"}, "notes_on_the_results": {"notes": ["By Löwdin's projections, Al's p orbital along the axis of Vzz holds 0.83 electrons, and the two across it 0.83 each on average. These counts move charge from anions to cations, so they compare only between sites with like neighbours, and to about 0.03 electron. In our tests an imbalance of under 0.2 electron followed the gradient poorly.", "At Sr1, Sr2, Sr3 and Zn, a coarser mesh of k-points may change the gradient by up to a quarter, or by 0.04 × 10²¹ V/m² where it is small.", "Where the asymmetry is near 1, Vzz's sign and axis say little."]}, "run_times": {"this_property": ["r²SCAN+rVV10 single point with electric field gradients, 2 runs (10 atoms): 13 s (1,200 k-points) and 28 s (512 k-points) on 16 vCPUs.", "r²SCAN+rVV10 single point (10 atoms, 280 k-points): 25 s on 16 vCPUs (Intel Xeon).", "Together these used 18 vCPU-minutes."]}}